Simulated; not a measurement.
{"formula": "Rb2LiPuCl6", "space_group": "Fm-3m", "property": "magnetic ground state among collinear orders", "method": {"name": "r²SCAN+U (U = 1 eV on Pu)", "program": "dft", "known_error": "Our tests don't give its error for the magnetic order of a compound of Np or Pu, and it can choose the wrong order, or give one to a crystal that really has none."}, "notes": ["The moments are spins alone, and a site's is that within a sphere whose radius is about 0.4 of its atom's shortest bond.", "The values with spin–orbit coupling rest on a further run, with no atom moved and the spins started along c. All the others leave it out. A small change in an actinide's spin doesn't show that the coupling matters little.", "The moments on plutonium are the spins alone, without the orbital moment, which opposes the spin and is usually as large or larger. The real moments on plutonium, and their order, may be quite different, or they may vanish. With five 5f electrons plutonium's real moment is about 1 μB at most, and with six it is zero, so a larger spin here doesn't mean a larger real moment.", "With spin–orbit coupling a gap in r²SCAN+U is usually too narrow, so it needn't be nearer the real one than the gap without."], "caution": "Some of these results are doubtful; see the notes after them.", "values": {"magnetic_order": "ferromagnetic", "kind_of_order_is_decided_in_this_method": false, "net_moment_μB_per_formula_unit": 5.0, "magnetisation_T": 0.2, "site_moments_μB": {"Pu": 4.69}, "with_spin_orbit": {"sizes_of_spin_moments_μB": {"Pu": 4.52}, "net_spin_moment_μB_per_formula_unit": 4.85}, "without_it_on_the_same_k_points": {"sizes_of_spin_moments_μB": {"Pu": 4.69}, "net_spin_moment_μB_per_formula_unit": 5.0}, "list_of_orders": [{"order": "parallel spins", "energy_meV_per_magnetic_atom": 0}, {"order": "spins opposed in 2/3 of the Pu–Pu pairs at 7.43 Å", "energy_meV_per_magnetic_atom": 0.2}, {"order": "spins opposed in half of the Pu–Pu pairs at 7.43 Å", "energy_meV_per_magnetic_atom": 0.2}]}, "structure": {"cell": {"a": 10.501}, "sites": [["Rb", "8c", 0.25, 0.25, 0.25], ["Li", "4a", 0, 0, 0], ["Pu", "4b", 0.5, 0.5, 0.5], ["Cl", "24e", 0.2427, 0, 0]], "relaxed_in": "r²SCAN+U (U = 1 eV on Pu)", "starting_structure": "a calculated one from the Alexandria database"}, "ground_state": {"method": "r²SCAN+U", "program": "dft", "energy_above_hull_meV_per_atom": 32}, "notes_on_the_results": {"notes": ["By their coarse meshes of k-points, the list's energies can be several meV off.", "The magnetic order is undecided, since the lowest states are too close to rank with confidence. One of them has opposed spins and no net moment, and the values are for another. The spins lie 7.4 Å or more apart and hardly couple, so they would be paramagnetic at all but the lowest temperatures.", "This is the lowest state found from three collinear starts. The list's distances and energies, per Pu, are from rougher runs with fewer k-points, on the structure relaxed from parallel spins. With the full k-points, and relaxed only where that promised a gain, the best other state lies 0.3 meV per Pu higher.", "An order of the f orbitals shifts atoms by up to 0.01 Å, which is averaged out in the structure that is given.", "The electrons with a U may settle in several states, and this is the lowest that a search found in this cell. The orbitals with a U have less symmetry than the starting structure, and the atoms were free to follow. A run that starts from free atoms' orbitals, with high parallel spins, ends instead in a metal. That lies 93 meV per atom above the lowest state that a search of the orbitals finds, with both on a starting guess that a learned potential had relaxed and DFT hadn't."]}}